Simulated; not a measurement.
{"formula": "Mg2In2Se5", "space_group": "P-3m1", "property": "point defect", "of": {"defect": "Al on Mg's site"}, "method": {"name": "HSE06 supercell at one k-point, with the atoms held where r²SCAN+rVV10 left them after a search in PBEsol, and corrected for its size", "program": "VASP 6.6.1, with our DFT code for the band gap and the permittivities, and pydefect 0.10.1 for the correction"}, "notes": ["Charges from +1 to −1 were calculated, in a supercell of 63 atoms whose images lie 10.6 Å apart. There, at one mean-value k-point, away from Γ, VASP relaxed eleven defect structures with PBEsol, and then, with r²SCAN+rVV10, the best at each charge that the defect held. A relaxation stops, often at its first step in the second functional, once it is predicted to gain under 4 meV more in the first or 8 meV in the second, and that gain is counted. One that runs out of steps may have up to 50 meV left. The size correction (after Kumagai and Oba) uses a static permittivity of 9.0 to 13.5 by axis.", "Only the nearest neighbours are listed, so longer bonds may be left out.", "A shallow level's depth isn't the hybrid's own, since the model takes its mass and permittivity from the study in r²SCAN."], "caution": "Some of these results are doubtful; see the notes after them.", "structure": {"cell": {"a": 4.021, "c": 16.431}, "sites": [["Mg", "2d", "1/3", "2/3", 0.0957], ["In", "2d", "1/3", "2/3", 0.6714], ["Se", "1a", 0, 0, 0], ["Se", "2d", "1/3", "2/3", 0.404], ["Se", "2d", "1/3", "2/3", 0.8233]], "relaxed_in": "r²SCAN+rVV10", "starting_structure": "a calculated one, made by putting other elements into a structure from the Materials Project or the Crystallography Open Database and relaxing it with the learned potential PET-OMat"}, "values": {"host_band_gap_eV": 1.45, "stable_charges": [1, 0], "transition_levels": [{"charges": "+1/0", "above_valence_band_eV": 1.43, "below_conduction_band_eV": 0.01, "kind": "shallow donor"}]}, "ground_state": {"method": "r²SCAN+rVV10", "program": "our DFT code", "energy_above_hull_meV_per_atom": 11, "magnetic_order": "none"}, "notes_on_the_results": {"notes": ["VASP then ran HSE06 on two of the defect's structures and on the perfect cell, with the atoms held. Those are the states that were stable in r²SCAN or might become so, and the hybrid hasn't tested any other charge. The valence-band top is the perfect cell's highest level, moved by r²SCAN's step from its k-point to the true top, and the gap of 1.4 eV is HSE06's by our DFT code.", "As the Fermi level rises through the gap, the defect's charge goes from +1 to 0. (+1/0) is shallow: no deeper state of its electron was found, and a hydrogen-like model with a calculated band mass of 0.16 free-electron masses binds it by roughly 0.015 eV. No negative state was found to be stable in the gap.", "Counting from the valence-band top, the study from r²SCAN+rVV10's energies, in the same gap, has (+1/0) shallow, about 0.015 eV from the conduction-band bottom by a hydrogen-like model.", "At a charge of +1, it has 6 Se at 2.58 to 2.64 Å, where Mg had 6 Se at 2.68 to 2.80 Å.", "In HSE06 some of the charge is in a band at a charge of 0, so that state is left out.", "These further numbers aren't settled. A state at a charge of 0 isn't counted, since some of the charge is in a band. If it is counted, then by HSE06's own states, at +1 and 0, (+1/0) lies 0.86 eV inside the conduction band. The energy of so spread an electron depends on the cell. At its one k-point, the perfect crystal's lowest empty level lies 0.99 eV above the conduction-band bottom, and the electron gains up to 0.08 eV by exchange with itself.", "The remaining notes are on the crystal's structure and ground state.", "At its size, the gap in r²SCAN+rVV10 is typically 20 to 40% too narrow, by our tests, and can be under half the real one."], "on_the_method": {"known_error": "Twenty donors' levels were 0.13 eV from measured ones on average, but the eight deeper than 0.1 eV were 0.3 off and the worst 1.2."}}, "run_times": {"this_property": ["Our DFT code, r²SCAN single point, 2 runs (9 atoms): 5 s (72 k-points) and 7 s (225 k-points) on 4 vCPUs.", "Our DFT code, r²SCAN single point with band energies, 2 runs (9 atoms, 72 k-points): 6 s (bands at 4 k-points) and 10 s (bands at 59 k-points) on 4 vCPUs.", "Our DFT code, HSE06 single point (9 atoms, 98 k-points): 62 s on 16 vCPUs (Intel Xeon).", "Our DFT code, r²SCAN single point with band energies (9 atoms, 98 k-points, bands at 4 k-points): 7 s on 4 vCPUs (Intel Xeon 6975P-C).", "Our DFT code, r²SCAN DFPT Γ-point phonons, permittivity and Born charges with their ground state (9 atoms, 144 k-points, 288-point k-mesh for the density and further k-points of its own for the field's response): 3.3 min on 4 vCPUs (AMD EPYC 9R45).", "pydefect, finite-size charge corrections, 15 runs: 2 to 4 s each on 4 vCPUs, summing to 34 s.", "Its runs, timed or not, include those on the perfect crystal, and the semilocal search for the defect's structures."]}}